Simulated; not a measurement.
{"series": "dissociative adsorption, as the reaction changes (crystal: InP; face: (110); cover of the other sites: none; at two bonded surface atoms (bare In and bare P))", "what_changes": "the reaction", "about": "These values are gathered from the members' own records, and the series may have further members that aren't given here. A pair of members is compared in the methods that have both. The methods disagree on it if two put it in opposite orders, each by more than any stated margin, and it's otherwise too close to tell if one is within that margin. Signs are counted likewise. A percentage is null where the mean size is within the margin. Agreement between methods doesn't show that they're right.", "quantities": [{"quantity": "the barrier from the lowest earlier minimum on the surface to the saddle, in eV", "methods_and_checks": ["Plane-wave PAW DFT on slabs in the DFT code, with no zero-point terms. A learned potential proposed the structures, r²SCAN+rVV10 converged them, and any other method is a single point on those. This sort of step missed our check against measurements. Against 3 measured activation energies of hydrides' and HCl's sticking on Si(001) and Ge(001), with zero-point terms added and the lowest of our mechanisms for each, r²SCAN+rVV10 was off by 0.33 eV on average (98% of their mean size), and too low in each. On the same structures the error was 0.26 eV (77%) in HSE06-D3(BJ), 0.21 eV (62%) in rev-vdW-DF2, 0.19 eV (57%) in RPBE. An apparent activation energy of sticking is only a rough measure of the saddle's energy from the gas. RPBE has no dispersion term, so can put a state that dispersion binds, as it does a large adsorbed molecule, far too high. The methods' agreement is therefore also counted without it."], "members": [{"member": "AsH₂C(CH₃)₃(g) → AsH₂* + C(CH₃)₃*", "note": "No path was found."}, {"member": "CBr₄(g) → CBr₃* + Br*", "note": "No path was found."}, {"member": "GaCl₃(g) → GaCl₂* + Cl*", "r²SCAN+rVV10": 0.89, "HSE06-D3(BJ)": 0.84, "rev-vdW-DF2": 0.78, "RPBE": 0.65, "ωB97M-V": 0.83}, {"member": "GeH₄(g) → GeH₃* + H*", "r²SCAN+rVV10": 1.29, "HSE06-D3(BJ)": 1.32, "rev-vdW-DF2": 1.23, "RPBE": 1.28, "ωB97M-V": 1.61}, {"member": "H₂Se(g) → SeH* + H*", "r²SCAN+rVV10": 0.66, "HSE06-D3(BJ)": 0.74, "rev-vdW-DF2": 0.65, "RPBE": 0.58, "ωB97M-V": 0.84}, {"member": "Mg(C₅H₅)₂(g) → MgC₅H₅* + C₅H₅*", "note": "Only a part of the step has a saddle."}, {"member": "Zn(CH₃)₂(g) → ZnCH₃* + CH₃*", "r²SCAN+rVV10": 0.42, "HSE06-D3(BJ)": 0.42, "rev-vdW-DF2": 0.33, "RPBE": 0.08, "ωB97M-V": 0.45}], "agreement": {"margin": 0.03, "all methods but RPBE": {"on_each_member's_sign": {"agree": 4, "disagree": 0}, "on_each_pair's_order": {"agree": 5, "disagree": 0, "too_close_to_tell": 1}}, "all methods": {"on_each_member's_sign": {"agree": 4, "disagree": 0}, "on_each_pair's_order": {"agree": 5, "disagree": 0, "too_close_to_tell": 1}}, "HSE06-D3(BJ) against r²SCAN+rVV10": {"on_each_member's_sign": {"agree": 4, "disagree": 0}, "on_each_pair's_order": {"agree": 6, "disagree": 0}, "mean_difference": 0.015, "mean_absolute_difference_as_percent_of_the_mean_size": 4.9, "mean_absolute_difference_in_changes_between_members_as_percent_of_their_mean_size": 14.8}, "rev-vdW-DF2 against r²SCAN+rVV10": {"on_each_member's_sign": {"agree": 4, "disagree": 0}, "on_each_pair's_order": {"agree": 6, "disagree": 0}, "mean_difference": -0.0675, "mean_absolute_difference_as_percent_of_the_mean_size": 8.3, "mean_absolute_difference_in_changes_between_members_as_percent_of_their_mean_size": 11.6}, "ωB97M-V against r²SCAN+rVV10": {"on_each_member's_sign": {"agree": 4, "disagree": 0}, "on_each_pair's_order": {"agree": 5, "disagree": 0, "too_close_to_tell": 1}, "mean_difference": 0.117, "mean_absolute_difference_as_percent_of_the_mean_size": 18.1, "mean_absolute_difference_in_changes_between_members_as_percent_of_their_mean_size": 45.4}, "RPBE against r²SCAN+rVV10": {"on_each_member's_sign": {"agree": 4, "disagree": 0}, "on_each_pair's_order": {"agree": 6, "disagree": 0}, "mean_difference": -0.168, "mean_absolute_difference_as_percent_of_the_mean_size": 20.6, "mean_absolute_difference_in_changes_between_members_as_percent_of_their_mean_size": 40.5}}}, {"quantity": "the largest rise on the whole way from the reactants to the products, any desorption included, in eV", "methods_and_checks": ["Plane-wave PAW DFT on slabs in the DFT code, with no zero-point terms. A learned potential proposed the structures, r²SCAN+rVV10 converged them, and any other method is a single point on those. This sort of step missed our check against measurements. Against 3 measured activation energies of hydrides' and HCl's sticking on Si(001) and Ge(001), with zero-point terms added and the lowest of our mechanisms for each, r²SCAN+rVV10 was off by 0.33 eV on average (98% of their mean size), and too low in each. On the same structures the error was 0.26 eV (77%) in HSE06-D3(BJ), 0.21 eV (62%) in rev-vdW-DF2, 0.19 eV (57%) in RPBE. An apparent activation energy of sticking is only a rough measure of the saddle's energy from the gas. RPBE has no dispersion term, so can put a state that dispersion binds, as it does a large adsorbed molecule, far too high. The methods' agreement is therefore also counted without it."], "members": [{"member": "AsH₂C(CH₃)₃(g) → AsH₂* + C(CH₃)₃*", "note": "No path was found."}, {"member": "CBr₄(g) → CBr₃* + Br*", "note": "No path was found."}, {"member": "GaCl₃(g) → GaCl₂* + Cl*", "r²SCAN+rVV10": 0.89, "HSE06-D3(BJ)": 0.84, "rev-vdW-DF2": 0.78, "RPBE": 0.65, "ωB97M-V": 0.83}, {"member": "GeH₄(g) → GeH₃* + H*", "r²SCAN+rVV10": 1.29, "HSE06-D3(BJ)": 1.32, "rev-vdW-DF2": 1.23, "RPBE": 1.38, "ωB97M-V": 1.61}, {"member": "H₂Se(g) → SeH* + H*", "r²SCAN+rVV10": 0.66, "HSE06-D3(BJ)": 0.74, "rev-vdW-DF2": 0.65, "RPBE": 0.58, "ωB97M-V": 0.84}, {"member": "Mg(C₅H₅)₂(g) → MgC₅H₅* + C₅H₅*", "note": "Its value was withheld."}, {"member": "Zn(CH₃)₂(g) → ZnCH₃* + CH₃*", "r²SCAN+rVV10": 0.42, "HSE06-D3(BJ)": 0.42, "rev-vdW-DF2": 0.33, "RPBE": 0.4, "ωB97M-V": 0.45}], "agreement": {"margin": 0.03, "all methods but RPBE": {"on_each_member's_sign": {"agree": 4, "disagree": 0}, "on_each_pair's_order": {"agree": 5, "disagree": 0, "too_close_to_tell": 1}}, "all methods": {"on_each_member's_sign": {"agree": 4, "disagree": 0}, "on_each_pair's_order": {"agree": 5, "disagree": 0, "too_close_to_tell": 1}}, "HSE06-D3(BJ) against r²SCAN+rVV10": {"on_each_member's_sign": {"agree": 4, "disagree": 0}, "on_each_pair's_order": {"agree": 6, "disagree": 0}, "mean_difference": 0.015, "mean_absolute_difference_as_percent_of_the_mean_size": 4.9, "mean_absolute_difference_in_changes_between_members_as_percent_of_their_mean_size": 14.8}, "rev-vdW-DF2 against r²SCAN+rVV10": {"on_each_member's_sign": {"agree": 4, "disagree": 0}, "on_each_pair's_order": {"agree": 6, "disagree": 0}, "mean_difference": -0.0675, "mean_absolute_difference_as_percent_of_the_mean_size": 8.3, "mean_absolute_difference_in_changes_between_members_as_percent_of_their_mean_size": 11.6}, "ωB97M-V against r²SCAN+rVV10": {"on_each_member's_sign": {"agree": 4, "disagree": 0}, "on_each_pair's_order": {"agree": 5, "disagree": 0, "too_close_to_tell": 1}, "mean_difference": 0.117, "mean_absolute_difference_as_percent_of_the_mean_size": 18.1, "mean_absolute_difference_in_changes_between_members_as_percent_of_their_mean_size": 45.4}, "RPBE against r²SCAN+rVV10": {"on_each_member's_sign": {"agree": 4, "disagree": 0}, "on_each_pair's_order": {"agree": 6, "disagree": 0}, "mean_difference": -0.0625, "mean_absolute_difference_as_percent_of_the_mean_size": 13.2, "mean_absolute_difference_in_changes_between_members_as_percent_of_their_mean_size": 37.0}}}, {"quantity": "the saddle's energy from the gas, in eV", "methods_and_checks": ["Plane-wave PAW DFT on slabs in the DFT code, with no zero-point terms. A learned potential proposed the structures, r²SCAN+rVV10 converged them, and any other method is a single point on those. This sort of step missed our check against measurements. Against 3 measured activation energies of hydrides' and HCl's sticking on Si(001) and Ge(001), with zero-point terms added and the lowest of our mechanisms for each, r²SCAN+rVV10 was off by 0.33 eV on average (98% of their mean size), and too low in each. On the same structures the error was 0.26 eV (77%) in HSE06-D3(BJ), 0.21 eV (62%) in rev-vdW-DF2, 0.19 eV (57%) in RPBE. An apparent activation energy of sticking is only a rough measure of the saddle's energy from the gas. RPBE has no dispersion term, so can put a state that dispersion binds, as it does a large adsorbed molecule, far too high. The methods' agreement is therefore also counted without it."], "members": [{"member": "AsH₂C(CH₃)₃(g) → AsH₂* + C(CH₃)₃*", "note": "No path was found."}, {"member": "CBr₄(g) → CBr₃* + Br*", "note": "No path was found."}, {"member": "GaCl₃(g) → GaCl₂* + Cl*", "r²SCAN+rVV10": -1.65, "HSE06-D3(BJ)": -1.87, "rev-vdW-DF2": -1.47, "RPBE": -0.63, "ωB97M-V": -1.7}, {"member": "GeH₄(g) → GeH₃* + H*", "r²SCAN+rVV10": 0.92, "HSE06-D3(BJ)": 0.85, "rev-vdW-DF2": 0.92, "RPBE": 1.38, "ωB97M-V": 1.22}, {"member": "H₂Se(g) → SeH* + H*", "r²SCAN+rVV10": -0.27, "HSE06-D3(BJ)": -0.32, "rev-vdW-DF2": -0.19, "RPBE": 0.24, "ωB97M-V": 0.07}, {"member": "Mg(C₅H₅)₂(g) → MgC₅H₅* + C₅H₅*", "note": "Only a part of the step has a saddle."}, {"member": "Zn(CH₃)₂(g) → ZnCH₃* + CH₃*", "r²SCAN+rVV10": -0.57, "HSE06-D3(BJ)": -0.63, "rev-vdW-DF2": -0.29, "RPBE": 0.4, "ωB97M-V": -0.51}], "agreement": {"margin": 0.03, "all methods but RPBE": {"on_each_member's_sign": {"agree": 3, "disagree": 1}, "on_each_pair's_order": {"agree": 6, "disagree": 0}}, "all methods": {"on_each_member's_sign": {"agree": 2, "disagree": 2}, "on_each_pair's_order": {"agree": 5, "disagree": 1}}, "HSE06-D3(BJ) against r²SCAN+rVV10": {"on_each_member's_sign": {"agree": 4, "disagree": 0}, "on_each_pair's_order": {"agree": 6, "disagree": 0}, "mean_difference": -0.1, "mean_absolute_difference_as_percent_of_the_mean_size": 11.7, "mean_absolute_difference_in_changes_between_members_as_percent_of_their_mean_size": 6.5}, "rev-vdW-DF2 against r²SCAN+rVV10": {"on_each_member's_sign": {"agree": 4, "disagree": 0}, "on_each_pair's_order": {"agree": 6, "disagree": 0}, "mean_difference": 0.135, "mean_absolute_difference_as_percent_of_the_mean_size": 15.8, "mean_absolute_difference_in_changes_between_members_as_percent_of_their_mean_size": 11.7}, "ωB97M-V against r²SCAN+rVV10": {"on_each_member's_sign": {"agree": 3, "disagree": 1}, "on_each_pair's_order": {"agree": 6, "disagree": 0}, "mean_difference": 0.162, "mean_absolute_difference_as_percent_of_the_mean_size": 22.0, "mean_absolute_difference_in_changes_between_members_as_percent_of_their_mean_size": 17.6}, "RPBE against r²SCAN+rVV10": {"on_each_member's_sign": {"agree": 2, "disagree": 2}, "on_each_pair's_order": {"agree": 5, "disagree": 1}, "mean_difference": 0.74, "mean_absolute_difference_as_percent_of_the_mean_size": 86.8, "mean_absolute_difference_in_changes_between_members_as_percent_of_their_mean_size": 26.7}}}, {"quantity": "the adsorption energy, in eV", "methods_and_checks": ["Plane-wave PAW DFT on slabs in the DFT code, with no zero-point terms. A learned potential proposed the structures, r²SCAN+rVV10 converged them, and any other method is a single point on those. This sort of step missed our check against measurements. Against 3 measured activation energies of hydrides' and HCl's sticking on Si(001) and Ge(001), with zero-point terms added and the lowest of our mechanisms for each, r²SCAN+rVV10 was off by 0.33 eV on average (98% of their mean size), and too low in each. On the same structures the error was 0.26 eV (77%) in HSE06-D3(BJ), 0.21 eV (62%) in rev-vdW-DF2, 0.19 eV (57%) in RPBE. An apparent activation energy of sticking is only a rough measure of the saddle's energy from the gas. RPBE has no dispersion term, so can put a state that dispersion binds, as it does a large adsorbed molecule, far too high. The methods' agreement is therefore also counted without it."], "members": [{"member": "AsH₂C(CH₃)₃(g) → AsH₂* + C(CH₃)₃*", "r²SCAN+rVV10": -1.0, "HSE06-D3(BJ)": -1.22, "rev-vdW-DF2": -0.84, "RPBE": -0.11, "ωB97M-V": -1.05}, {"member": "CBr₄(g) → CBr₃* + Br*", "r²SCAN+rVV10": -0.74, "HSE06-D3(BJ)": -0.86, "rev-vdW-DF2": -0.66, "RPBE": 0.1, "ωB97M-V": -0.51}, {"member": "GaCl₃(g) → GaCl₂* + Cl*", "r²SCAN+rVV10": -2.54, "HSE06-D3(BJ)": -2.71, "rev-vdW-DF2": -2.25, "RPBE": -1.28, "ωB97M-V": -2.54}, {"member": "GeH₄(g) → GeH₃* + H*", "r²SCAN+rVV10": -0.37, "HSE06-D3(BJ)": -0.46, "rev-vdW-DF2": -0.3, "RPBE": 0.09, "ωB97M-V": -0.39}, {"member": "H₂Se(g) → SeH* + H*", "r²SCAN+rVV10": -0.93, "HSE06-D3(BJ)": -1.05, "rev-vdW-DF2": -0.84, "RPBE": -0.34, "ωB97M-V": -0.77}, {"member": "Mg(C₅H₅)₂(g) → MgC₅H₅* + C₅H₅*", "note": "Its own record lists a doubt.", "r²SCAN+rVV10": -1.19, "HSE06-D3(BJ)": -1.47, "rev-vdW-DF2": -1.02, "RPBE": 0.19, "ωB97M-V": -1.29}, {"member": "Zn(CH₃)₂(g) → ZnCH₃* + CH₃*", "r²SCAN+rVV10": -0.99, "HSE06-D3(BJ)": -1.05, "rev-vdW-DF2": -0.62, "RPBE": 0.32, "ωB97M-V": -0.95}], "agreement": {"margin": 0.03, "all methods but RPBE": {"on_each_member's_sign": {"agree": 7, "disagree": 0}, "on_each_pair's_order": {"agree": 17, "disagree": 2, "too_close_to_tell": 2}}, "all methods": {"on_each_member's_sign": {"agree": 3, "disagree": 4}, "on_each_pair's_order": {"agree": 11, "disagree": 8, "too_close_to_tell": 2}}, "HSE06-D3(BJ) against r²SCAN+rVV10": {"on_each_member's_sign": {"agree": 7, "disagree": 0}, "on_each_pair's_order": {"agree": 19, "disagree": 0, "too_close_to_tell": 2}, "mean_difference": -0.151, "mean_absolute_difference_as_percent_of_the_mean_size": 13.7, "mean_absolute_difference_in_changes_between_members_as_percent_of_their_mean_size": 13.0}, "rev-vdW-DF2 against r²SCAN+rVV10": {"on_each_member's_sign": {"agree": 7, "disagree": 0}, "on_each_pair's_order": {"agree": 17, "disagree": 2, "too_close_to_tell": 2}, "mean_difference": 0.176, "mean_absolute_difference_as_percent_of_the_mean_size": 15.9, "mean_absolute_difference_in_changes_between_members_as_percent_of_their_mean_size": 18.7}, "ωB97M-V against r²SCAN+rVV10": {"on_each_member's_sign": {"agree": 7, "disagree": 0}, "on_each_pair's_order": {"agree": 20, "disagree": 0, "too_close_to_tell": 1}, "mean_difference": 0.0371, "mean_absolute_difference_as_percent_of_the_mean_size": 7.7, "mean_absolute_difference_in_changes_between_members_as_percent_of_their_mean_size": 19.7}, "RPBE against r²SCAN+rVV10": {"on_each_member's_sign": {"agree": 3, "disagree": 4}, "on_each_pair's_order": {"agree": 11, "disagree": 8, "too_close_to_tell": 2}, "mean_difference": 0.961, "mean_absolute_difference_as_percent_of_the_mean_size": 86.7, "mean_absolute_difference_in_changes_between_members_as_percent_of_their_mean_size": 61.8}}}, {"quantity": "the reaction energy, in eV", "methods_and_checks": ["Plane-wave PAW DFT on slabs in the DFT code, with no zero-point terms. A learned potential proposed the structures, r²SCAN+rVV10 converged them, and any other method is a single point on those. This sort of step missed our check against measurements. Against 3 measured activation energies of hydrides' and HCl's sticking on Si(001) and Ge(001), with zero-point terms added and the lowest of our mechanisms for each, r²SCAN+rVV10 was off by 0.33 eV on average (98% of their mean size), and too low in each. On the same structures the error was 0.26 eV (77%) in HSE06-D3(BJ), 0.21 eV (62%) in rev-vdW-DF2, 0.19 eV (57%) in RPBE. An apparent activation energy of sticking is only a rough measure of the saddle's energy from the gas. RPBE has no dispersion term, so can put a state that dispersion binds, as it does a large adsorbed molecule, far too high. The methods' agreement is therefore also counted without it."], "members": [{"member": "AsH₂C(CH₃)₃(g) → AsH₂* + C(CH₃)₃*", "r²SCAN+rVV10": -1.34, "HSE06-D3(BJ)": -1.62, "rev-vdW-DF2": -1.18, "RPBE": -0.04, "ωB97M-V": -1.48}, {"member": "CBr₄(g) → CBr₃* + Br*", "r²SCAN+rVV10": -2.67, "HSE06-D3(BJ)": -2.94, "rev-vdW-DF2": -2.42, "RPBE": -1.17, "ωB97M-V": -2.77}, {"member": "GaCl₃(g) → GaCl₂* + Cl*", "r²SCAN+rVV10": -1.91, "HSE06-D3(BJ)": -2.13, "rev-vdW-DF2": -1.71, "RPBE": -0.64, "ωB97M-V": -1.99}, {"member": "GeH₄(g) → GeH₃* + H*", "r²SCAN+rVV10": -0.84, "HSE06-D3(BJ)": -1.01, "rev-vdW-DF2": -0.75, "RPBE": -0.33, "ωB97M-V": -0.9}, {"member": "H₂Se(g) → SeH* + H*", "r²SCAN+rVV10": -1.39, "HSE06-D3(BJ)": -1.53, "rev-vdW-DF2": -1.25, "RPBE": -0.81, "ωB97M-V": -1.41}, {"member": "Mg(C₅H₅)₂(g) → MgC₅H₅* + C₅H₅*", "note": "Its own record lists a doubt.", "r²SCAN+rVV10": -0.9, "HSE06-D3(BJ)": -1.14, "rev-vdW-DF2": -0.76, "RPBE": 0.48, "ωB97M-V": -0.87}, {"member": "Zn(CH₃)₂(g) → ZnCH₃* + CH₃*", "r²SCAN+rVV10": -1.33, "HSE06-D3(BJ)": -1.48, "rev-vdW-DF2": -1.08, "RPBE": -0.36, "ωB97M-V": -1.36}], "agreement": {"margin": 0.03, "all methods but RPBE": {"on_each_member's_sign": {"agree": 7, "disagree": 0}, "on_each_pair's_order": {"agree": 18, "disagree": 1, "too_close_to_tell": 2}}, "all methods": {"on_each_member's_sign": {"agree": 6, "disagree": 1}, "on_each_pair's_order": {"agree": 15, "disagree": 5, "too_close_to_tell": 1}}, "HSE06-D3(BJ) against r²SCAN+rVV10": {"on_each_member's_sign": {"agree": 7, "disagree": 0}, "on_each_pair's_order": {"agree": 19, "disagree": 1, "too_close_to_tell": 1}, "mean_difference": -0.21, "mean_absolute_difference_as_percent_of_the_mean_size": 14.2, "mean_absolute_difference_in_changes_between_members_as_percent_of_their_mean_size": 9.6}, "rev-vdW-DF2 against r²SCAN+rVV10": {"on_each_member's_sign": {"agree": 7, "disagree": 0}, "on_each_pair's_order": {"agree": 19, "disagree": 0, "too_close_to_tell": 2}, "mean_difference": 0.176, "mean_absolute_difference_as_percent_of_the_mean_size": 11.8, "mean_absolute_difference_in_changes_between_members_as_percent_of_their_mean_size": 10.0}, "ωB97M-V against r²SCAN+rVV10": {"on_each_member's_sign": {"agree": 7, "disagree": 0}, "on_each_pair's_order": {"agree": 18, "disagree": 1, "too_close_to_tell": 2}, "mean_difference": -0.0571, "mean_absolute_difference_as_percent_of_the_mean_size": 4.4, "mean_absolute_difference_in_changes_between_members_as_percent_of_their_mean_size": 9.5}, "RPBE against r²SCAN+rVV10": {"on_each_member's_sign": {"agree": 6, "disagree": 1}, "on_each_pair's_order": {"agree": 16, "disagree": 3, "too_close_to_tell": 2}, "mean_difference": 1.07, "mean_absolute_difference_as_percent_of_the_mean_size": 72.4, "mean_absolute_difference_in_changes_between_members_as_percent_of_their_mean_size": 64.7}}}]}